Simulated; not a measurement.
{"series": "Permittivity and gap: perovskite CaTiO₃ with n times 1 Zr for Ti, with its cations in a quasi-random order, stress-free", "what_changes": "the share", "about": "These values are gathered from the members' own records, and the series may have further members that aren't given here. A pair of members is compared in the methods that have both. The methods disagree on it if two put it in opposite orders, each by more than any stated margin, and it's otherwise too close to tell if one is within that margin. Signs are counted likewise. A percentage is null where the mean size is within the margin. Agreement between methods doesn't show that they're right.", "quantities": [{"quantity": "1000 over the mean static permittivity", "methods_and_checks": [{"for": ["n = 0"], "about": "DFT in VASP at 0 K, in small ordered cells, from structures that the learned potential PET-MAD proposed. Each functional has its own relaxations. A ferroelectric cell's permittivity is that of one frozen domain. So a dopant or strain that makes it more polar can lower it here, and yet raise it at room temperature, by bringing the Curie point nearer. No such permittivity has a check against measurements. Of the checks against measurements that bear on such cells, r²SCAN+rVV10 passed 2 and missed 2, as the members' records say. Undoped CaTiO₃'s permittivity in r²SCAN+rVV10 is about 290 to 590 along its axes, against a measured 170 at room temperature (quoted by Železný and others)."}, {"for": ["n = 1 in 8 formula units, Ca₈Ti₇ZrO₂₄", "n = 2 in 8 formula units, Ca₈Ti₆Zr₂O₂₄", "n = 3 in 8 formula units, Ca₈Ti₅Zr₃O₂₄", "n = 4 in 8 formula units, Ca₈Ti₄Zr₄O₂₄"], "about": "DFT in VASP at 0 K, in small ordered cells, from structures that the learned potential PET-MAD proposed. Each functional has its own relaxations. A ferroelectric cell's permittivity is that of one frozen domain. So a dopant or strain that makes it more polar can lower it here, and yet raise it at room temperature, by bringing the Curie point nearer. No such permittivity has a check against measurements. Of the checks against measurements that bear on such cells, r²SCAN+rVV10 passed 2 and missed 3, as the members' records say. It missed the check of changes with doping and alloying. A doped cell is one arrangement in one shape of cell, either of which can decide the sign of a change. Undoped CaTiO₃'s permittivity in r²SCAN+rVV10 is about 290 to 590 along its axes, against a measured 170 at room temperature (quoted by Železný and others)."}, {"for": ["n = 5 in 8 formula units, Ca₈Ti₃Zr₅O₂₄", "n = 6 in 8 formula units, Ca₈Ti₂Zr₆O₂₄", "n = 7 in 8 formula units, Ca₈TiZr₇O₂₄"], "about": "DFT in VASP at 0 K, in small ordered cells, from structures that the learned potential PET-MAD proposed. Each functional has its own relaxations. A ferroelectric cell's permittivity is that of one frozen domain. So a dopant or strain that makes it more polar can lower it here, and yet raise it at room temperature, by bringing the Curie point nearer. No such permittivity has a check against measurements. Of the checks against measurements that bear on such cells, r²SCAN+rVV10 passed 2 and missed 1, as the members' records say. It missed the check of changes with doping and alloying. A doped cell is one arrangement in one shape of cell, either of which can decide the sign of a change. Undoped CaTiO₃'s permittivity in r²SCAN+rVV10 is about 290 to 590 along its axes, against a measured 170 at room temperature (quoted by Železný and others)."}], "members": [{"member": "n = 0", "note": "In PBEsol a direction is too flat to resolve, so the value may be as low as 0. Its own record lists a doubt.", "LDA": 5.2}, {"member": "n = 1 in 8 formula units, Ca₈Ti₇ZrO₂₄", "note": "By formal charges, its ions' shifts give a polarisation in µC/cm² of 7.7 in r²SCAN+rVV10, 8.9 in PBEsol and 4.8 in the LDA. Its own record lists a doubt.", "LDA": 5.5}, {"member": "n = 2 in 8 formula units, Ca₈Ti₆Zr₂O₂₄", "note": "As the cell repeats, its added Zr atoms form endless rows of sites under 4 Å apart. By formal charges, its ions' shifts give a polarisation in µC/cm² of 0.2 in r²SCAN+rVV10, 1.8 in PBEsol and 0.5 in the LDA. Its own record lists a doubt.", "LDA": 7.5}, {"member": "n = 3 in 8 formula units, Ca₈Ti₅Zr₃O₂₄", "note": "As the cell repeats, its added Zr atoms form endless sheets of sites under 4 Å apart. By formal charges, its ions' shifts give a polarisation in µC/cm² of 6.3 in r²SCAN+rVV10, 6.5 in PBEsol and 5 in the LDA. Its own record lists a doubt.", "LDA": 13.1}, {"member": "n = 4 in 8 formula units, Ca₈Ti₄Zr₄O₂₄", "note": "As the cell repeats, its added Zr atoms form an endless network of sites under 4 Å apart. By formal charges, its ions' shifts give a polarisation in µC/cm² of 8.3 in r²SCAN+rVV10, 8.8 in PBEsol and 7.5 in the LDA. Its own record lists a doubt.", "LDA": 18.6}, {"member": "n = 5 in 8 formula units, Ca₈Ti₃Zr₅O₂₄", "note": "As the cell repeats, its remaining Ti atoms form endless sheets of sites under 4 Å apart. By formal charges, its ions' shifts give a polarisation in µC/cm² of 6.2 in r²SCAN+rVV10, 6.2 in PBEsol and 5.2 in the LDA. Its own record lists a doubt.", "LDA": 23.0}, {"member": "n = 6 in 8 formula units, Ca₈Ti₂Zr₆O₂₄", "note": "As the cell repeats, its remaining Ti atoms form endless rows of sites under 4 Å apart. By formal charges, its ions' shifts give a polarisation in µC/cm² of 6 in r²SCAN+rVV10, 6.1 in PBEsol and 5.2 in the LDA. Its own record lists a doubt.", "LDA": 25.1}, {"member": "n = 7 in 8 formula units, Ca₈TiZr₇O₂₄", "note": "Its own record lists a doubt.", "LDA": 18.9}], "agreement": {"margin": 0.4, "all methods": {"on_each_member's_sign": {"agree": 7, "disagree": 0, "too_close_to_tell": 1}, "on_each_pair's_order": {"agree": 24, "disagree": 2, "too_close_to_tell": 2}}}}, {"quantity": "the permittivity between fields of ±1 MV/cm along the most polarisable axis", "methods_and_checks": [{"for": ["n = 0"], "about": "DFT in VASP at 0 K, in small ordered cells, from structures that the learned potential PET-MAD proposed. Each functional has its own relaxations. Of the checks against measurements that bear on such cells, r²SCAN+rVV10 passed none and missed 1, as the members' records say."}, {"for": ["n = 1 in 8 formula units, Ca₈Ti₇ZrO₂₄", "n = 2 in 8 formula units, Ca₈Ti₆Zr₂O₂₄", "n = 3 in 8 formula units, Ca₈Ti₅Zr₃O₂₄", "n = 4 in 8 formula units, Ca₈Ti₄Zr₄O₂₄"], "about": "DFT in VASP at 0 K, in small ordered cells, from structures that the learned potential PET-MAD proposed. Each functional has its own relaxations. Of the checks against measurements that bear on such cells, r²SCAN+rVV10 passed none and missed 1, as the members' records say. A doped cell is one arrangement in one shape of cell, either of which can decide the sign of a change."}, {"for": ["n = 5 in 8 formula units, Ca₈Ti₃Zr₅O₂₄", "n = 6 in 8 formula units, Ca₈Ti₂Zr₆O₂₄", "n = 7 in 8 formula units, Ca₈TiZr₇O₂₄"], "about": "DFT in VASP at 0 K, in small ordered cells, from structures that the learned potential PET-MAD proposed. Each functional has its own relaxations. For such cells it has no check against measurements. A doped cell is one arrangement in one shape of cell, either of which can decide the sign of a change."}], "members": [{"member": "n = 0", "note": "Its own record lists a doubt.", "LDA": 149.0}, {"member": "n = 1 in 8 formula units, Ca₈Ti₇ZrO₂₄", "note": "The field switches it in PBEsol. Its own record lists a doubt.", "LDA": 147.0}, {"member": "n = 2 in 8 formula units, Ca₈Ti₆Zr₂O₂₄", "note": "As the cell repeats, its added Zr atoms form endless rows of sites under 4 Å apart. The field switches it in PBEsol. Its own record lists a doubt.", "LDA": 110.0}, {"member": "n = 3 in 8 formula units, Ca₈Ti₅Zr₃O₂₄", "note": "As the cell repeats, its added Zr atoms form endless sheets of sites under 4 Å apart. The field switches it in the LDA. Its own record lists a doubt.", "LDA": 137.0}, {"member": "n = 4 in 8 formula units, Ca₈Ti₄Zr₄O₂₄", "note": "As the cell repeats, its added Zr atoms form an endless network of sites under 4 Å apart. Its own record lists a doubt.", "LDA": 68.4}, {"member": "n = 5 in 8 formula units, Ca₈Ti₃Zr₅O₂₄", "note": "As the cell repeats, its remaining Ti atoms form endless sheets of sites under 4 Å apart. Its own record lists a doubt.", "LDA": 53.0}, {"member": "n = 6 in 8 formula units, Ca₈Ti₂Zr₆O₂₄", "note": "As the cell repeats, its remaining Ti atoms form endless rows of sites under 4 Å apart. Its own record lists a doubt.", "LDA": 44.2}, {"member": "n = 7 in 8 formula units, Ca₈TiZr₇O₂₄", "note": "Its own record lists a doubt.", "LDA": 68.6}], "agreement": {"margin": 4.5, "all methods": {"on_each_member's_sign": {"agree": 8, "disagree": 0}, "on_each_pair's_order": {"agree": 25, "disagree": 1, "too_close_to_tell": 2}}}}, {"quantity": "the gap, in eV", "methods_and_checks": [{"for": ["n = 0"], "about": "DFT in VASP at 0 K, in small ordered cells, from structures that the learned potential PET-MAD proposed. Each functional has its own relaxations, but for the hybrids and any G₀W₀, which are on the r²SCAN+rVV10 structures. Of the checks against measurements that bear on such cells, HSE06 passed 1 and missed none, as the members' records say."}, {"for": ["n = 1 in 8 formula units, Ca₈Ti₇ZrO₂₄", "n = 2 in 8 formula units, Ca₈Ti₆Zr₂O₂₄", "n = 3 in 8 formula units, Ca₈Ti₅Zr₃O₂₄", "n = 4 in 8 formula units, Ca₈Ti₄Zr₄O₂₄", "n = 5 in 8 formula units, Ca₈Ti₃Zr₅O₂₄", "n = 6 in 8 formula units, Ca₈Ti₂Zr₆O₂₄", "n = 7 in 8 formula units, Ca₈TiZr₇O₂₄"], "about": "DFT in VASP at 0 K, in small ordered cells, from structures that the learned potential PET-MAD proposed. Each functional has its own relaxations, but for the hybrids and any G₀W₀, which are on the r²SCAN+rVV10 structures. Of the checks against measurements that bear on such cells, HSE06 passed 1 and missed none, as the members' records say. A doped cell is one arrangement in one shape of cell, either of which can decide the sign of a change."}], "members": [{"member": "n = 0", "note": "Its own record lists a doubt.", "LDA": 2.42, "HSE06": 3.97, "dielectric-dependent hybrid": 3.86}, {"member": "n = 1 in 8 formula units, Ca₈Ti₇ZrO₂₄", "note": "Its own record lists a doubt.", "LDA": 2.43, "HSE06": 4.11, "dielectric-dependent hybrid": 4.1}, {"member": "n = 2 in 8 formula units, Ca₈Ti₆Zr₂O₂₄", "note": "As the cell repeats, its added Zr atoms form endless rows of sites under 4 Å apart. Its own record lists a doubt.", "LDA": 2.47, "HSE06": 4.14, "dielectric-dependent hybrid": 4.2}, {"member": "n = 3 in 8 formula units, Ca₈Ti₅Zr₃O₂₄", "note": "As the cell repeats, its added Zr atoms form endless sheets of sites under 4 Å apart. Its own record lists a doubt.", "LDA": 2.48, "HSE06": 4.18, "dielectric-dependent hybrid": 4.32}, {"member": "n = 4 in 8 formula units, Ca₈Ti₄Zr₄O₂₄", "note": "As the cell repeats, its added Zr atoms form an endless network of sites under 4 Å apart. Its own record lists a doubt.", "LDA": 2.92, "HSE06": 4.61, "dielectric-dependent hybrid": 4.82}, {"member": "n = 5 in 8 formula units, Ca₈Ti₃Zr₅O₂₄", "note": "As the cell repeats, its remaining Ti atoms form endless sheets of sites under 4 Å apart. Its own record lists a doubt.", "LDA": 2.92, "HSE06": 4.62, "dielectric-dependent hybrid": 4.88}, {"member": "n = 6 in 8 formula units, Ca₈Ti₂Zr₆O₂₄", "note": "As the cell repeats, its remaining Ti atoms form endless rows of sites under 4 Å apart. Its own record lists a doubt.", "LDA": 3.26, "HSE06": 4.94, "dielectric-dependent hybrid": 5.24}, {"member": "n = 7 in 8 formula units, Ca₈TiZr₇O₂₄", "note": "Its own record lists a doubt.", "LDA": 3.3, "HSE06": 4.93, "dielectric-dependent hybrid": 5.26}], "agreement": {"margin": 0.02, "all methods": {"on_each_member's_sign": {"agree": 8, "disagree": 0}, "on_each_pair's_order": {"agree": 23, "disagree": 1, "too_close_to_tell": 4}}}}]}